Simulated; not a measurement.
{"material": "amorphous Si₁O₁.₄₅N₀.₃₆ on InAs", "family": "amorphous insulators on silicon, germanium and other cubic channels", "design": {"channel": "InAs", "host": "Si", "guest": null, "share": 0.5, "nitrogen": 0.2}, "what": "one periodic stack of amorphous Si₁O₁.₄₅N₀.₃₆ and InAs(001), with two interfaces", "formula": "In48As40N26O101Si64", "method": "A stack is periodic, with two abrupt interfaces on InAs(001), and has no native oxide, interlayer, hydrogen or fixed charge. Both of the channel's faces end in In. The insulator has just enough extra anions to take the electrons of the faces' cut bonds. The insulator was melted and quenched between the faces by the learned potential PET-MAD, with every mass set to 25 u, under restraints that keep the channel whole, its back bonds free of anions, the anions apart and the film unpolarised. Then r²SCAN relaxed it for up to about eight steps at one k-point, with the channel's inner planes held, and lined up the two sides by the potentials at their atoms. The insulator's edges are medians over 6 cells of the glass alone, which PET-MAD quenched and r²SCAN relaxed. They are from PBE0 with 1/ε∞ of exact exchange, in one snapshot of PET-MAD's zero-point and 300 K vibrations. The channel's edges are HSE06's at r²SCAN's lattice, with the valence edge raised as spin–orbit coupling raises r²SCAN's. The code is our DFT code, but for the channel's lattice and spin–orbit shift and the glass's ε∞, which are VASP's.", "check_against_measurements": {"summary": "This method failed its check, against internal photoemission from one group on 12 channels and photoemission from seven groups on silicon. Between channels, a change in the insulator's conduction edge over the channel's valence edge was 0.68 eV off (root mean square), where 0.5 was allowed and predicting no change gives 0.70. A change of insulator was 0.69 eV off for electrons, against 0.64, and 0.87 for holes, against 0.92. Without silica, both were about twice as far off as predicting no change. Against internal photoemission, the conduction edges of insulators other than silica lay 0.5 eV too low on silicon, on average, and 0.5 eV too high on germanium. Barriers for holes were 0.7 eV too high on average, and Al₂O₃'s and HfO₂'s on silicon 0.9 to 2.3 eV too high. Nine of the alloy channels weren't compared, SiGe among them. The channel's gap, which the barrier for electrons subtracts, is unchecked, as are the density, the permittivity and the bonds.", "properties": {}}, "caveats": ["The potential feels no long-range field, and it sets where the ions near the interface end up, and so the interface's dipole. Melting eight pairs again in r²SCAN moved their mean barriers by up to 0.7 eV, and the standard errors leave that out.", "A stack has a gap if r²SCAN gives it over 0.3 eV at its one k-point. The others are averaged in, and the mean is unsound if they are the majority.", "By our own rule, a cell is partly crystallised if its cations' strongest Bragg peak is over half a perfect crystal's. Glassy ones have 0.15 to 0.4 of it, and some lie between.", "The hybrid's gaps of these glasses can miss those of real films by about 2 eV either way. Silica's is 9.9 eV against a measured 8.9 (Afanas'ev and Stesmans, 2000)."], "this_stack": {"electron_barrier_ev": 5.255, "hole_barrier_ev": 1.904, "r2scan_gap_at_one_k_point_ev": 0.192}, "mean_of_all_stacks": {"electron_barrier_ev": 4.679, "hole_barrier_ev": 2.483, "percent_with_a_gap": 50.0}, "partly_crystallised": false, "strongest_bragg_peak_of_the_cations": 0.183, "mean_atom_of_the_channel_faces": {"bonds_to_insulator_anions": 2.0, "bonds_to_insulator_cations": 0.438, "bonds_along_the_face": 0.0, "share_with_under_four_bonds": 0.188}, "largest_force_left_ev_angstrom": 0.105, "quench_ps": 13.8, "structure_from_learned_potential": {"lattice_angstrom": [[12.219, 0.0, 0.0], [0.0, 12.219, 0.0], [0.0, 0.0, 35.269]], "sites_fractional": [["In", 0.9817, 0.0373, 0.4348], ["In", 0.2966, 0.2829, 0.4417], ["In", 0.9993, 0.4796, 0.4515], ["In", 0.2694, 0.7928, 0.4324], ["In", 0.506, 0.0265, 0.4435], ["In", 0.7745, 0.2568, 0.4247], ["In", 0.4999, 0.4986, 0.4251], ["In", 0.7241, 0.7328, 0.4255], ["As", 0.1382, 0.3849, 0.397], ["As", 0.3755, 0.1294, 0.3944], ["As", 0.1207, 0.8947, 0.391], ["As", 0.3603, 0.6284, 0.3903], ["As", 0.6307, 0.374, 0.3865], ["As", 0.8818, 0.1297, 0.379], ["As", 0.6213, 0.8952, 0.3921], ["As", 0.8839, 0.6177, 0.3954], ["In", 0.0206, 0.267, 0.3469], ["In", 0.2505, 0.0036, 0.3462], ["In", 0.0012, 0.7529, 0.3493], ["In", 0.2445, 0.4976, 0.3463], ["In", 0.4989, 0.2475, 0.3464], ["In", 0.7489, 0.9966, 0.344], ["In", 0.4984, 0.753, 0.3483], ["In", 0.7593, 0.5078, 0.3463], ["As", 0.125, 0.125, 0.3031], ["As", 0.375, 0.375, 0.3031], ["As", 0.125, 0.625, 0.3031], ["As", 0.375, 0.875, 0.3031], ["As", 0.625, 0.125, 0.3031], ["As", 0.875, 0.375, 0.3031], ["As", 0.625, 0.625, 0.3031], ["As", 0.875, 0.875, 0.3031], ["In", 0.0, 0.0, 0.2598], ["In", 0.25, 0.25, 0.2598], ["In", 0.0, 0.5, 0.2598], ["In", 0.25, 0.75, 0.2598], ["In", 0.5, 0.0, 0.2598], ["In", 0.75, 0.25, 0.2598], ["In", 0.5, 0.5, 0.2598], ["In", 0.75, 0.75, 0.2598], ["As", 0.125, 0.375, 0.2165], ["As", 0.375, 0.125, 0.2165], ["As", 0.125, 0.875, 0.2165], ["As", 0.375, 0.625, 0.2165], ["As", 0.625, 0.375, 0.2165], ["As", 0.875, 0.125, 0.2165], ["As", 0.625, 0.875, 0.2165], ["As", 0.875, 0.625, 0.2165], ["In", 0.0, 0.25, 0.1732], ["In", 0.25, 0.0, 0.1732], ["In", 0.0, 0.75, 0.1732], ["In", 0.25, 0.5, 0.1732], ["In", 0.5, 0.25, 0.1732], ["In", 0.75, 0.0, 0.1732], ["In", 0.5, 0.75, 0.1732], ["In", 0.75, 0.5, 0.1732], ["As", 0.125, 0.125, 0.1299], ["As", 0.375, 0.375, 0.1299], ["As", 0.125, 0.625, 0.1299], ["As", 0.375, 0.875, 0.1299], ["As", 0.625, 0.125, 0.1299], ["As", 0.875, 0.375, 0.1299], ["As", 0.625, 0.625, 0.1299], ["As", 0.875, 0.875, 0.1299], ["In", 0.0057, 0.0, 0.0864], ["In", 0.2567, 0.2438, 0.0894], ["In", 0.995, 0.5024, 0.089], ["In", 0.2512, 0.7527, 0.0868], ["In", 0.4979, 0.9981, 0.0889], ["In", 0.7376, 0.2659, 0.0883], ["In", 0.5081, 0.4938, 0.0867], ["In", 0.7459, 0.7523, 0.0879], ["As", 0.1282, 0.3745, 0.0502], ["As", 0.3779, 0.1212, 0.0441], ["As", 0.1471, 0.8893, 0.0422], ["As", 0.3872, 0.6305, 0.0422], ["As", 0.6471, 0.4064, 0.0381], ["As", 0.8709, 0.1381, 0.052], ["As", 0.6228, 0.8813, 0.0444], ["As", 0.8747, 0.6301, 0.0467], ["In", 0.9937, 0.2603, 0.0097], ["In", 0.2377, 0.04, 0.994], ["In", 0.9959, 0.7767, 0.0102], ["In", 0.2329, 0.5174, 0.0127], ["In", 0.54, 0.2349, 0.0207], ["In", 0.777, 0.9969, 0.009], ["In", 0.514, 0.755, 0.9997], ["In", 0.7964, 0.5937, 0.9777], ["O", 0.5354, 0.882, 0.8459], ["O", 0.184, 0.9745, 0.8278], ["Si", 0.8877, 0.9602, 0.838], ["Si", 0.9826, 0.3914, 0.9298], ["O", 0.6969, 0.2769, 0.873], ["O", 0.2494, 0.2578, 0.4955], ["O", 0.6863, 0.9452, 0.7672], ["N", 0.2405, 0.71, 0.758], ["Si", 0.1826, 0.6546, 0.5762], ["Si", 0.8241, 0.6848, 0.5889], ["Si", 0.624, 0.7527, 0.915], ["O", 0.7053, 0.4836, 0.9009], ["N", 0.2287, 0.1237, 0.9442], ["Si", 0.8643, 0.2739, 0.7674], ["Si", 0.7367, 0.319, 0.5415], ["O", 0.6128, 0.1136, 0.6332], ["Si", 0.3764, 0.4659, 0.8728], ["O", 0.5463, 0.1024, 0.562], ["Si", 0.6049, 0.1776, 0.5935], ["Si", 0.6, 0.184, 0.878], ["Si", 0.7747, 0.3671, 0.6606], ["Si", 0.2894, 0.9536, 0.5542], ["O", 0.4541, 0.3737, 0.4639], ["O", 0.342, 0.3904, 0.6041], ["O", 0.0625, 0.4957, 0.9167], ["O", 0.5272, 0.4845, 0.7086], ["O", 0.9315, 0.4788, 0.9649], ["Si", 0.9646, 0.7515, 0.7682], ["Si", 0.2511, 0.1981, 0.698], ["Si", 0.6183, 0.5391, 0.8697], ["O", 0.1267, 0.6005, 0.9804], ["O", 0.0246, 0.6383, 0.7808], ["Si", 0.7268, 0.1045, 0.6566], ["Si", 0.662, 0.5014, 0.5922], ["Si", 0.0272, 0.581, 0.9511], ["Si", 0.2797, 0.6637, 0.8374], ["O", 0.1777, 0.3538, 0.7991], ["O", 0.5749, 0.6454, 0.4454], ["O", 0.4349, 0.8303, 0.452], ["Si", 0.6996, 0.1745, 0.9501], ["O", 0.1546, 0.9419, 0.5414], ["N", 0.3695, 0.3944, 0.8308], ["Si", 0.2736, 0.7852, 0.7177], ["O", 0.0817, 0.6036, 0.5531], ["N", 0.7401, 0.7153, 0.9396], ["Si", 0.2278, 0.4242, 0.7193], ["Si", 0.6398, 0.7462, 0.6756], ["O", 0.9989, 0.4439, 0.5988], ["O", 0.3483, 0.0308, 0.7853], ["Si", 0.5342, 0.7533, 0.8333], ["O", 0.8799, 0.9485, 0.7285], ["Si", 0.9401, 0.8654, 0.6989], ["O", 0.6959, 0.5386, 0.7546], ["O", 0.0642, 0.9039, 0.6891], ["Si", 0.6572, 0.5166, 0.7105], ["Si", 0.1882, 0.5916, 0.6597], ["Si", 0.6282, 0.9524, 0.7242], ["N", 0.7601, 0.8985, 0.8361], ["Si", 0.1258, 0.9059, 0.5915], ["O", 0.9754, 0.6178, 0.4832], ["O", 0.675, 0.6204, 0.6825], ["N", 0.8207, 0.0498, 0.624], ["O", 0.0716, 0.113, 0.9961], ["O", 0.4444, 0.3416, 0.5377], ["O", 0.1838, 0.7594, 0.8426], ["N", 0.2285, 0.5623, 0.8081], ["O", 0.8877, 0.37, 0.8983], ["Si", 0.1195, 0.27, 0.7693], ["O", 0.8773, 0.8941, 0.9164], ["Si", 0.2624, 0.364, 0.6396], ["Si", 0.3698, 0.015, 0.7393], ["Si", 0.8927, 0.0258, 0.9144], ["O", 0.2884, 0.6469, 0.5489], ["O", 0.8888, 0.0758, 0.5497], ["O", 0.6377, 0.7993, 0.4828], ["Si", 0.8543, 0.1449, 0.5873], ["O", 0.1413, 0.5123, 0.738], ["Si", 0.3818, 0.6994, 0.7689], ["O", 0.3358, 0.3526, 0.8958], ["Si", 0.7561, 0.3598, 0.9026], ["N", 0.014, 0.9475, 0.609], ["N", 0.644, 0.8243, 0.7109], ["O", 0.2925, 0.1674, 0.8438], ["O", 0.8864, 0.6164, 0.6225], ["O", 0.841, 0.7735, 0.7835], ["O", 0.0557, 0.8408, 0.7839], ["O", 0.0385, 0.2275, 0.4935], ["Si", 0.1348, 0.3124, 0.5082], ["Si", 0.925, 0.0477, 0.7539], ["Si", 0.1095, 0.8642, 0.8259], ["N", 0.5967, 0.6802, 0.8724], ["Si", 0.2803, 0.4341, 0.7974], ["O", 0.3163, 0.5868, 0.8746], ["O", 0.4603, 0.6863, 0.5077], ["Si", 0.961, 0.5141, 0.6355], ["O", 0.6483, 0.8832, 0.9051], ["Si", 0.7263, 0.8397, 0.7924], ["O", 0.0562, 0.5708, 0.6616], ["Si", 0.5186, 0.7421, 0.4715], ["O", 0.1719, 0.1014, 0.6824], ["Si", 0.8545, 0.7979, 0.9471], ["O", 0.7632, 0.9508, 0.5081], ["Si", 0.5066, 0.2999, 0.4989], ["O", 0.7264, 0.4414, 0.5582], ["O", 0.1647, 0.1529, 0.786], ["O", 0.4867, 0.2264, 0.8621], ["O", 0.5948, 0.7811, 0.6355], ["O", 0.6912, 0.0438, 0.6963], ["O", 0.0505, 0.0567, 0.7388], ["O", 0.7706, 0.2336, 0.663], ["O", 0.7253, 0.407, 0.7012], ["O", 0.1438, 0.3179, 0.6265], ["O", 0.3137, 0.2652, 0.6651], ["Si", 0.4569, 0.3751, 0.582], ["N", 0.8868, 0.3519, 0.4527], ["N", 0.2497, 0.4688, 0.6738], ["Si", 0.8681, 0.0332, 0.5064], ["O", 0.5043, 0.4838, 0.8833], ["O", 0.8669, 0.8601, 0.662], ["Si", 0.4812, 0.0778, 0.5237], ["O", 0.8736, 0.6506, 0.5484], ["O", 0.119, 0.3129, 0.5543], ["N", 0.7316, 0.2186, 0.5769], ["O", 0.5927, 0.1627, 0.9237], ["N", 0.6245, 0.8457, 0.5606], ["O", 0.8959, 0.422, 0.6607], ["O", 0.74, 0.302, 0.945], ["N", 0.0333, 0.2798, 0.9508], ["Si", 0.9886, 0.6588, 0.5255], ["O", 0.1552, 0.7765, 0.591], ["O", 0.011, 0.0659, 0.9266], ["O", 0.7623, 0.3441, 0.7831], ["O", 0.2488, 0.9641, 0.5981], ["Si", 0.3969, 0.7201, 0.5465], ["N", 0.3358, 0.4272, 0.7516], ["O", 0.7005, 0.4312, 0.6297], ["O", 0.4605, 0.5938, 0.7662], ["N", 0.4861, 0.1659, 0.4874], ["N", 0.6901, 0.6384, 0.5914], ["Si", 0.9106, 0.2581, 0.4865], ["O", 0.5192, 0.7389, 0.9436], ["N", 0.9548, 0.6977, 0.9538], ["O", 0.5249, 0.2789, 0.6025], ["O", 0.1182, 0.4303, 0.4899], ["O", 0.8601, 0.3059, 0.5264], ["Si", 0.0936, 0.1484, 0.9498], ["O", 0.217, 0.5926, 0.615], ["O", 0.406, 0.7755, 0.7309], ["O", 0.9183, 0.0217, 0.7989], ["N", 0.4008, 0.7232, 0.8183], ["O", 0.8406, 0.1542, 0.7498], ["O", 0.9956, 0.8856, 0.8499], ["O", 0.6354, 0.0681, 0.8609], ["O", 0.6627, 0.1419, 0.9928], ["O", 0.8725, 0.0552, 0.8705], ["N", 0.9883, 0.3014, 0.7745], ["Si", 0.1513, 0.6075, 0.77], ["Si", 0.6476, 0.9369, 0.8621], ["O", 0.9548, 0.2295, 0.5984], ["O", 0.1823, 0.8448, 0.4784], ["N", 0.8455, 0.1378, 0.4744], ["O", 0.4716, 0.7002, 0.5833], ["N", 0.9849, 0.9707, 0.4883], ["O", 0.6653, 0.4977, 0.8287], ["Si", 0.083, 0.8839, 0.5041], ["O", 0.625, 0.7519, 0.7989], ["O", 0.4981, 0.9885, 0.7315], ["O", 0.2309, 0.7054, 0.6821], ["Si", 0.5966, 0.7457, 0.5896], ["O", 0.9562, 0.7522, 0.7224], ["Si", 0.8866, 0.9196, 0.6198], ["O", 0.0197, 0.7884, 0.5262], ["Si", 0.1371, 0.9981, 0.7082], ["Si", 0.6713, 0.4445, 0.7863], ["Si", 0.3631, 0.2729, 0.8571], ["O", 0.3584, 0.8465, 0.5444], ["Si", 0.0509, 0.3223, 0.593], ["O", 0.3548, 0.0531, 0.536], ["Si", 0.6495, 0.8903, 0.5188], ["O", 0.3452, 0.1356, 0.7222], ["O", 0.8329, 0.8164, 0.5954], ["Si", 0.466, 0.4706, 0.7491], ["N", 0.856, 0.86, 0.9905], ["O", 0.7989, 0.087, 0.9416], ["Si", 0.2484, 0.0814, 0.8107], ["O", 0.6392, 0.3131, 0.5088], ["N", 0.1784, 0.2923, 0.7247], ["N", 0.2589, 0.9292, 0.7215], ["O", 0.5307, 0.4843, 0.5874], ["O", 0.5503, 0.3981, 0.7757], ["O", 0.5442, 0.9719, 0.5033]]}, "structure_after_r2scan": {"lattice_angstrom": [[12.219, 0.0, 0.0], [0.0, 12.219, 0.0], [0.0, 0.0, 35.269]], "sites_fractional": [["In", 0.9746, 0.0357, 0.4349], ["In", 0.2919, 0.2626, 0.4412], ["In", 0.9897, 0.458, 0.4512], ["In", 0.2582, 0.7814, 0.43], ["In", 0.4975, 0.006, 0.4412], ["In", 0.7591, 0.2402, 0.4236], ["In", 0.4875, 0.4842, 0.4243], ["In", 0.7193, 0.7204, 0.4269], ["As", 0.1357, 0.375, 0.397], ["As", 0.3721, 0.1166, 0.3922], ["As", 0.1143, 0.8921, 0.3901], ["As", 0.353, 0.6195, 0.3891], ["As", 0.6242, 0.3675, 0.3856], ["As", 0.8788, 0.1249, 0.3772], ["As", 0.6213, 0.8845, 0.3917], ["As", 0.881, 0.61, 0.3958], ["In", 0.0172, 0.2638, 0.3472], ["In", 0.2457, 0.9984, 0.3458], ["In", 0.9953, 0.748, 0.35], ["In", 0.2377, 0.4898, 0.3458], ["In", 0.4926, 0.2411, 0.3463], ["In", 0.7449, 0.9919, 0.344], ["In", 0.4942, 0.7477, 0.3491], ["In", 0.7554, 0.5039, 0.347], ["As", 0.125, 0.125, 0.3031], ["As", 0.375, 0.375, 0.3031], ["As", 0.125, 0.625, 0.3031], ["As", 0.375, 0.875, 0.3031], ["As", 0.625, 0.125, 0.3031], ["As", 0.875, 0.375, 0.3031], ["As", 0.625, 0.625, 0.3031], ["As", 0.875, 0.875, 0.3031], ["In", 0.0, 0.0, 0.2598], ["In", 0.25, 0.25, 0.2598], ["In", 0.0, 0.5, 0.2598], ["In", 0.25, 0.75, 0.2598], ["In", 0.5, 0.0, 0.2598], ["In", 0.75, 0.25, 0.2598], ["In", 0.5, 0.5, 0.2598], ["In", 0.75, 0.75, 0.2598], ["As", 0.125, 0.375, 0.2165], ["As", 0.375, 0.125, 0.2165], ["As", 0.125, 0.875, 0.2165], ["As", 0.375, 0.625, 0.2165], ["As", 0.625, 0.375, 0.2165], ["As", 0.875, 0.125, 0.2165], ["As", 0.625, 0.875, 0.2165], ["As", 0.875, 0.625, 0.2165], ["In", 0.0, 0.25, 0.1732], ["In", 0.25, 0.0, 0.1732], ["In", 0.0, 0.75, 0.1732], ["In", 0.25, 0.5, 0.1732], ["In", 0.5, 0.25, 0.1732], ["In", 0.75, 0.0, 0.1732], ["In", 0.5, 0.75, 0.1732], ["In", 0.75, 0.5, 0.1732], ["As", 0.125, 0.125, 0.1299], ["As", 0.375, 0.375, 0.1299], ["As", 0.125, 0.625, 0.1299], ["As", 0.375, 0.875, 0.1299], ["As", 0.625, 0.125, 0.1299], ["As", 0.875, 0.375, 0.1299], ["As", 0.625, 0.625, 0.1299], ["As", 0.875, 0.875, 0.1299], ["In", 0.0093, 0.9963, 0.0854], ["In", 0.2582, 0.2421, 0.0881], ["In", 0.999, 0.4979, 0.088], ["In", 0.2501, 0.753, 0.0857], ["In", 0.4985, 0.9969, 0.0877], ["In", 0.743, 0.2602, 0.0874], ["In", 0.5093, 0.4926, 0.0857], ["In", 0.7485, 0.7484, 0.0868], ["As", 0.1252, 0.3666, 0.0476], ["As", 0.3761, 0.1175, 0.0414], ["As", 0.1478, 0.8872, 0.0388], ["As", 0.3851, 0.6274, 0.0412], ["As", 0.6502, 0.4013, 0.0373], ["As", 0.8724, 0.1303, 0.0492], ["As", 0.6225, 0.8755, 0.0431], ["As", 0.8755, 0.6225, 0.045], ["In", 0.994, 0.251, 0.005], ["In", 0.2405, 0.0399, 0.9873], ["In", 0.995, 0.7709, 0.0075], ["In", 0.232, 0.5117, 0.011], ["In", 0.5419, 0.2303, 0.0186], ["In", 0.7773, 0.9867, 0.0063], ["In", 0.5158, 0.746, 0.9975], ["In", 0.7953, 0.5827, 0.9761], ["O", 0.5265, 0.8605, 0.8425], ["O", 0.1741, 0.9496, 0.8254], ["Si", 0.8779, 0.9371, 0.8346], ["Si", 0.9761, 0.3811, 0.9249], ["O", 0.6908, 0.2565, 0.8699], ["O", 0.2357, 0.2248, 0.4928], ["O", 0.6753, 0.9207, 0.7638], ["N", 0.2297, 0.6825, 0.7547], ["Si", 0.17, 0.631, 0.5738], ["Si", 0.809, 0.6589, 0.5857], ["Si", 0.6208, 0.7324, 0.9121], ["O", 0.6964, 0.4647, 0.8973], ["N", 0.2238, 0.1163, 0.9367], ["Si", 0.8529, 0.2463, 0.7657], ["Si", 0.7236, 0.2944, 0.5391], ["O", 0.5986, 0.0855, 0.6296], ["Si", 0.3679, 0.4412, 0.8696], ["O", 0.5295, 0.0814, 0.5589], ["Si", 0.5911, 0.1532, 0.5908], ["Si", 0.5939, 0.163, 0.8753], ["Si", 0.7608, 0.3408, 0.657], ["Si", 0.274, 0.9311, 0.5509], ["O", 0.445, 0.3533, 0.4612], ["O", 0.3261, 0.3629, 0.6006], ["O", 0.052, 0.4875, 0.911], ["O", 0.5132, 0.4566, 0.7056], ["O", 0.9271, 0.4671, 0.961], ["Si", 0.955, 0.7272, 0.7653], ["Si", 0.2389, 0.1712, 0.6953], ["Si", 0.6092, 0.5186, 0.8663], ["O", 0.128, 0.5822, 0.9747], ["O", 0.0133, 0.6132, 0.7776], ["Si", 0.7122, 0.0776, 0.6535], ["Si", 0.6467, 0.4771, 0.5894], ["Si", 0.024, 0.5689, 0.9473], ["Si", 0.2696, 0.6381, 0.8345], ["O", 0.1667, 0.3281, 0.7958], ["O", 0.5626, 0.6343, 0.4406], ["O", 0.4259, 0.8188, 0.4477], ["Si", 0.6949, 0.1595, 0.947], ["O", 0.1403, 0.9191, 0.5378], ["N", 0.3596, 0.3688, 0.8278], ["Si", 0.2621, 0.7582, 0.7149], ["O", 0.0673, 0.5826, 0.5508], ["N", 0.7398, 0.6982, 0.9356], ["Si", 0.2152, 0.3975, 0.7168], ["Si", 0.6235, 0.719, 0.673], ["O", 0.9874, 0.4177, 0.595], ["O", 0.3374, 0.0036, 0.7823], ["Si", 0.5244, 0.7313, 0.8304], ["O", 0.869, 0.925, 0.724], ["Si", 0.9304, 0.8401, 0.6956], ["O", 0.6834, 0.5123, 0.751], ["O", 0.0535, 0.8797, 0.6846], ["Si", 0.6427, 0.4896, 0.7073], ["Si", 0.176, 0.5651, 0.657], ["Si", 0.6156, 0.9256, 0.7212], ["N", 0.7505, 0.8757, 0.8325], ["Si", 0.1122, 0.8823, 0.5889], ["O", 0.9681, 0.598, 0.4809], ["O", 0.6581, 0.5924, 0.6785], ["N", 0.8059, 0.0225, 0.6208], ["O", 0.0696, 0.1033, 0.9902], ["O", 0.4337, 0.32, 0.5349], ["O", 0.1739, 0.7344, 0.8392], ["N", 0.2182, 0.5368, 0.8052], ["O", 0.8803, 0.3563, 0.8941], ["Si", 0.1086, 0.2427, 0.7667], ["O", 0.8737, 0.8804, 0.9133], ["Si", 0.2492, 0.3367, 0.6371], ["Si", 0.3578, 0.9878, 0.7364], ["Si", 0.8872, 0.0121, 0.9101], ["O", 0.2731, 0.6239, 0.5449], ["O", 0.8754, 0.0544, 0.5464], ["O", 0.6244, 0.7811, 0.4805], ["Si", 0.8402, 0.1186, 0.5852], ["O", 0.1297, 0.487, 0.735], ["Si", 0.371, 0.6728, 0.766], ["O", 0.3305, 0.3278, 0.8929], ["Si", 0.7492, 0.3423, 0.899], ["N", 0.9979, 0.9246, 0.6036], ["N", 0.6336, 0.7978, 0.7077], ["O", 0.2862, 0.1425, 0.8407], ["O", 0.8734, 0.5884, 0.618], ["O", 0.8309, 0.7503, 0.7798], ["O", 0.0471, 0.8161, 0.7807], ["O", 0.0253, 0.2015, 0.4881], ["Si", 0.1227, 0.2824, 0.5057], ["Si", 0.9143, 0.0229, 0.7502], ["Si", 0.0996, 0.8396, 0.823], ["N", 0.5893, 0.6597, 0.8696], ["Si", 0.2692, 0.4079, 0.7947], ["O", 0.3062, 0.5611, 0.8716], ["O", 0.4411, 0.6675, 0.5022], ["Si", 0.9481, 0.4872, 0.6319], ["O", 0.6407, 0.863, 0.9019], ["Si", 0.7158, 0.8157, 0.7891], ["O", 0.0435, 0.5447, 0.6575], ["Si", 0.505, 0.7273, 0.4683], ["O", 0.1617, 0.0742, 0.6786], ["Si", 0.8515, 0.7844, 0.944], ["O", 0.7465, 0.9323, 0.5045], ["Si", 0.4962, 0.2774, 0.4966], ["O", 0.7071, 0.4176, 0.554], ["O", 0.1561, 0.1261, 0.783], ["O", 0.481, 0.2036, 0.8586], ["O", 0.5773, 0.7533, 0.6328], ["O", 0.6772, 0.017, 0.6929], ["O", 0.0401, 0.0316, 0.7351], ["O", 0.7553, 0.2074, 0.6584], ["O", 0.7113, 0.3813, 0.6971], ["O", 0.1313, 0.29, 0.6232], ["O", 0.3014, 0.2376, 0.662], ["Si", 0.4432, 0.3514, 0.5799], ["N", 0.8772, 0.3321, 0.4498], ["N", 0.2364, 0.4418, 0.6707], ["Si", 0.8526, 0.0126, 0.5037], ["O", 0.4956, 0.4621, 0.8793], ["O", 0.8582, 0.8313, 0.6583], ["Si", 0.4643, 0.0573, 0.5209], ["O", 0.8569, 0.6259, 0.5444], ["O", 0.1015, 0.2818, 0.551], ["N", 0.7177, 0.1922, 0.5733], ["O", 0.5872, 0.1442, 0.9212], ["N", 0.6092, 0.8223, 0.558], ["O", 0.8825, 0.3944, 0.6563], ["O", 0.7345, 0.2867, 0.9415], ["N", 0.0296, 0.271, 0.9459], ["Si", 0.9742, 0.638, 0.5238], ["O", 0.1438, 0.7537, 0.5877], ["O", 0.0044, 0.0581, 0.921], ["O", 0.751, 0.3192, 0.7802], ["O", 0.2349, 0.9412, 0.5947], ["Si", 0.3811, 0.6981, 0.5426], ["N", 0.3238, 0.4001, 0.7487], ["O", 0.6882, 0.4041, 0.6255], ["O", 0.4492, 0.5669, 0.7633], ["N", 0.4698, 0.1451, 0.4839], ["N", 0.6751, 0.6138, 0.5877], ["Si", 0.897, 0.2382, 0.4842], ["O", 0.5186, 0.7178, 0.942], ["N", 0.9545, 0.6871, 0.9518], ["O", 0.5128, 0.2556, 0.5997], ["O", 0.1116, 0.4008, 0.4868], ["O", 0.848, 0.2862, 0.5238], ["Si", 0.0885, 0.1391, 0.944], ["O", 0.2054, 0.5681, 0.6121], ["O", 0.3947, 0.747, 0.7274], ["O", 0.9083, 0.9952, 0.7948], ["N", 0.3912, 0.698, 0.8152], ["O", 0.8289, 0.1288, 0.7462], ["O", 0.985, 0.8614, 0.8465], ["O", 0.6287, 0.0471, 0.8581], ["O", 0.661, 0.1319, 0.9903], ["O", 0.8648, 0.0357, 0.8659], ["N", 0.9773, 0.2724, 0.7716], ["Si", 0.1401, 0.5813, 0.7675], ["Si", 0.639, 0.9153, 0.8588], ["O", 0.94, 0.2037, 0.5958], ["O", 0.1618, 0.82, 0.4747], ["N", 0.831, 0.1188, 0.4713], ["O", 0.4576, 0.6759, 0.5784], ["N", 0.9685, 0.9489, 0.4847], ["O", 0.6541, 0.4762, 0.8252], ["Si", 0.0658, 0.862, 0.5017], ["O", 0.6144, 0.7284, 0.7957], ["O", 0.4855, 0.9607, 0.7279], ["O", 0.2182, 0.6793, 0.679], ["Si", 0.5817, 0.7215, 0.587], ["O", 0.9481, 0.7281, 0.7194], ["Si", 0.8733, 0.8926, 0.6167], ["O", 0.0007, 0.7683, 0.5237], ["Si", 0.1265, 0.972, 0.705], ["Si", 0.6598, 0.4194, 0.7833], ["Si", 0.3561, 0.248, 0.8545], ["O", 0.3429, 0.8247, 0.5398], ["Si", 0.037, 0.2948, 0.5906], ["O", 0.3377, 0.0302, 0.5315], ["Si", 0.6347, 0.8712, 0.5171], ["O", 0.333, 0.1084, 0.7192], ["O", 0.8186, 0.7904, 0.5918], ["Si", 0.4538, 0.4433, 0.7466], ["N", 0.8521, 0.8485, 0.9871], ["O", 0.7933, 0.0723, 0.9376], ["Si", 0.2395, 0.0559, 0.8082], ["O", 0.6297, 0.2858, 0.5046], ["N", 0.1656, 0.2655, 0.7215], ["N", 0.2479, 0.902, 0.7179], ["O", 0.5148, 0.4616, 0.5851], ["O", 0.5394, 0.3717, 0.7728], ["O", 0.5298, 0.9516, 0.5009]]}, "definitions": "The barrier for holes is the channel's valence edge less the insulator's, and that for electrons is the insulator's conduction edge less the channel's. By our own rule, the glass's valence edge passes over one filled level for every 20 anions, which in oxides usually puts it 0.2 to 0.7 eV under the highest, and with nitrogen can put it further. Its conduction edge passes over up to as many empty levels that are spread over fewer than ten atoms.", "run_times": ["r²SCAN and HSE06 on the channel's crystal in our DFT code (8 atoms): 52 s on 16 vCPUs (AMD EPYC).", "melt, quench and vibrations of the glass with PET-MAD, 6 runs (121 atoms): 1,526 to 1,768 s each on 4 vCPUs (Intel Xeon).", "r²SCAN relaxation of the glass in our DFT code, 6 runs (121 atoms): 119 to 493 s each on 16 vCPUs (AMD EPYC, Intel Xeon).", "levels of the glass in our DFT code, once with HSE06 and twice with dielectric-dependent PBE0, 6 runs (121 atoms): 172 to 542 s each on 16 vCPUs (AMD EPYC, Intel Xeon).", "melt and quench of the insulator on the channel with PET-MAD, 10 runs (279 atoms): 691 to 1,629 s each on 16 vCPUs (AMD EPYC, Intel Xeon).", "r²SCAN relaxation of the stack in our DFT code, 10 runs (279 atoms): 286 to 917 s each on 16 vCPUs (AMD EPYC, Intel Xeon)."]}